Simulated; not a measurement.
{"formula": "Sr2GaSi2", "space_group": "C2/m", "property": "optical response and colour of a metal", "method": {"name": "r²SCAN", "program": "dft", "known_error": "In our tests on 21 metals, its reflectance near 633 nm missed the measured one by 4 percentage points in the median, but by 19 to 28 in copper, TiN and AuAl₂, and in an earlier test by 38 in VN."}, "notes": ["The spectrum is that of independent particles, without local fields or spin–orbit coupling. The free electrons' damping isn't calculated, but taken as 0.1 eV. The transitions between bands are smeared by 0.1 eV, and their lifetimes, which would smooth peaks and dips, are left out.", "A reflectance is a flat surface's at normal incidence, and the colour is that of its mirror reflection in daylight. They and ε are means over polarisations. The film is free-standing and has that mean ε, and the sunlight is AM1.5G. The sphere is far smaller than the wavelength, and a value for a range is a mean over photon energy. The dip is the lowest clear local minimum from 390 to 750 nm, and its place is only rough.", "The lowest plasmon is taken as the first energy at which ε₁ rises through zero with an ε₂ under 2, or under 5 if that zero is sharp. The strongest peak of energy loss can lie far higher. Over 8 eV ε₁ often grazes zero, so the plasmon can be many eV wide, and another zero could have counted. Its energy hasn't been tested against measurement."], "structure": {"cell": {"a": 11.762, "b": 4.431, "c": 10.796, "beta": 114.38}, "sites": [["Sr", "4i", 0.1105, 0, 0.4085], ["Sr", "4i", 0.2811, 0, 0.8475], ["Ga", "4i", 0.4505, 0, 0.1889], ["Si", "4i", 0.0379, 0, 0.9159], ["Si", "4i", 0.4017, 0, 0.3913]], "relaxed_in": "r²SCAN", "starting_structure": "a calculated one from the Alexandria database"}, "values": {"unscreened_plasma_energy_of_free_electrons_eV": 2.36, "least_unscreened_plasma_energy_over_polarisations_eV": 1.57, "polarisation_of_plasmon_and_onset": "in the direction in which the crystal conducts best", "lowest_plasmon_eV": 12.58, "interband_onset_eV": null, "reflectance_percent": {"450 nm": 41, "550 nm": 40, "633 nm": 37, "650 nm": 36}, "permittivity_at_633_nm": {"ε1": 8.3, "ε2": 11}, "dip_in_reflectance": {"wavelength_nm": 700, "reflectance_percent": 34}, "interband_ε2": {"0.5 eV": 36, "0.75 eV": 27, "1 eV": 17, "1.25 eV": 11, "1.5 eV": 9.5, "2 eV": 12, "3 eV": 13, "5 eV": 7.0}, "colour_CIELAB": {"L*": 69, "a*": -2, "b*": -2, "C*": 2}, "sunlight_absorbed_by_an_opaque_piece_percent": 56, "daylight_through_a_10_nm_film_percent": 34, "width_of_hyperbolic_range_eV": 0.0, "absorption_of_a_small_sphere_in_water_um2_per_um3": {"400 to 700 nm": 13, "700 to 1350 nm": 9.2}, "mean_interband_ε2_from_800_to_2500_nm": 19}, "ground_state": {"method": "r²SCAN", "program": "dft", "energy_above_hull_meV_per_atom": 70, "magnetic_order": "none"}, "notes_on_the_results": {"notes": ["The free electrons' plasma energy is 2.36 eV (3.1 along b, 2.2 at 3° from a and 1.6 nearly perpendicular to the ab plane). The plasmon is given for light polarised in the direction in which the crystal conducts best. That polarisation's ε₁ first rises through zero at 1.54 eV, but with an ε₂ of 7.5 that is too damped to count as a plasmon. The lowest zero that is sharp, or has little loss, is the plasmon at 12.58 eV.", "Up to 8 eV, the mean ε₂ of the transitions between bands has a local peak of 14 at 3.1 eV. For light polarised in the direction in which the crystal conducts best, the ε₂ of the transitions between bands is already over 1 at 0.3 eV, the lowest energy that is looked at, so no onset is given. A clear window, in which it stays under 1 just above the plasmon, is looked for only where the plasmon lies under 5 eV.", "At 633 nm, by axis, ε is 6.4 + 9.3i at 56° from a, 7.5 + 9.4i along b and 11 + 14i at 32° from c. Depending on the polarisation, the reflectance runs from 33 to 44%, a contrast of 10 points by the unrounded values.", "Between 0.5 and 5 eV, a small sphere of it in water absorbs with its most prominent peak at 1.55 eV, where its cross-section for each volume is 11 μm² per μm³ and ε is 0.15 + 7.4i for the polarisation that absorbs most. By 5 eV that cross-section has risen further, to 74. The sphere's plasmon needs ε₁ near −3.5 and a small ε₂.", "From 3.14 eV to 5.12 eV, ε₁ is negative for one polarisation and positive for another, and that is the widest of several such stretches. But to count as hyperbolic it has to be larger in size than ε₂ in both, and no such range is 0.05 eV wide. Within that stretch it comes nearest at 4.08 eV, where ε is −3.8 + 8.5i along c and 2.0 + 8.2i perpendicular to the bc plane."]}, "run_times": {"this_property": ["r²SCAN single point with independent-particle optics (10 atoms, 240 k-points, 120-point k-mesh for the optics, 133 bands, k·p interpolation between the k-points): 35 s on 16 vCPUs (AMD EPYC)."]}}